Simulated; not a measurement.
{"formula": "LaIrSi", "space_group": "P2_1/c", "property": "electric field gradients and quadrupole couplings", "method": {"name": "r²SCAN", "program": "dft", "known_error": "These runs use's own PAW data, which differ from the ground state's."}, "notes": ["The gradients are for atoms at rest. Vzz is the tensor's principal value of largest size. A coupling is the size of eQVzz/h, for the isotope's tabulated quadrupole moment Q (Stone, IAEA, INDC(NDS)-0833, 2021).", "Spin–orbit coupling is left out, which can move the gradients at and beside Ir. In our tests it moved some heavy elements' by next to nothing, and Bi's in Bi₂Se₃ by over half."], "caution": "Some of these results are doubtful; see the notes after them.", "values": {"sites": {"La": {"Vzz_1e21_V_per_m2": -3.72, "asymmetry": 0.92, "isotope": "139La", "quadrupole_coupling_size_MHz": 18.5, "highest_NQR_line_MHz": 3.61}, "Ir": {"Vzz_1e21_V_per_m2": 48.8, "asymmetry": 0.31, "Vzz_axis": "at 78° to its shortest bond (to Si)", "isotope": "191Ir", "quadrupole_coupling_size_MHz": 963, "highest_NQR_line_MHz": 489}, "Si": {"Vzz_1e21_V_per_m2": -4.7, "asymmetry": 0.87}}}, "structure": {"cell": {"a": 6.134, "b": 6.455, "c": 7.767, "beta": 121.82}, "sites": [["La", "4e", 0.2031, 0.1285, 0.4006], ["Ir", "4e", 0.3607, 0.606, 0.3112], ["Si", "4e", 0.2854, 0.6311, 0.581]], "relaxed_in": "r²SCAN", "starting_structure": "a calculated one from the Alexandria database"}, "ground_state": {"method": "r²SCAN", "program": "dft", "energy_above_hull_meV_per_atom": 53, "magnetic_order": "none"}, "notes_on_the_results": {"notes": ["By Löwdin's projections in the DFT code, Ir's d orbitals hold 8.13 electrons, and dxy + dx²−y² − (dxz + dyz)/2 − dz² is −0.18, with z along the axis of Vzz. These counts move charge from anions to cations, so they compare only between sites with like neighbours, and to about 0.03 electron. A positive imbalance makes Vzz more positive, but uneven p orbitals, which aren't counted, often outweigh it.", "The gradient at Ir is less sure than the known error says.", "At La and Si, a coarser mesh of k-points may change the gradient by up to a quarter, or by 0.04 × 10²¹ V/m² where it is small.", "Where the asymmetry is near 1, Vzz's sign and axis say little.", "The remaining notes are on the crystal's structure and ground state.", "The crystal lies 53 meV per atom above another structure of this formula, a measured one (COD 2107015) in space group P2_13."]}, "run_times": {"this_property": ["r²SCAN single point with electric field gradients (12 atoms, 720 k-points): 2.7 min on 4 vCPUs (Intel Xeon).", "r²SCAN single point with electric field gradients on a coarser k-mesh as a check (12 atoms, 336 k-points): 67 s on 4 vCPUs (Intel Xeon).", "r²SCAN single point (12 atoms, 336 k-points): 13 s on 16 vCPUs (AMD EPYC).", "Together these used 19 vCPU-minutes."]}}